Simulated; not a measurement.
{"material": "amorphous Al₀.₉Sn₀.₁O₀.₉₄N₀.₄ on GaN", "family": "amorphous insulators on GaN and silicon carbide", "design": {"channel": "GaN", "host": "Al", "guest": "Sn", "share": 0.1, "nitrogen": 0.3}, "what": "one cell of amorphous Al₀.₉Sn₀.₁O₀.₉₄N₀.₄", "formula": "Al47Sn5N21O49", "method": "Quenched from the melt with the learned potential PET-MAD, which also gave the vibrations, and relaxed with its cell in r²SCAN (our DFT code). The gap with vibrations is from one snapshot, so its difference from the gap at rest is noisy. A gap is at Γ. It passes over one filled level for every 20 anions, and up to as many empty ones that are spread over fewer than ten atoms. The optical permittivity is from r²SCAN in VASP.", "check_against_measurements": {"summary": "Barriers for holes were compared with 18 photoemission values from three groups, mostly of simple oxides on GaN. A change of insulator within one group's values was 0.63 eV off, against 1.03 eV for predicting no change, but among the metal oxides alone it was hardly better than predicting no change. Barriers for electrons failed the same check (1.6 eV off, no better than no change), and oxynitrides, the interface's own dipole and the other properties are unchecked.", "properties": {"barrier for holes": {"bar": "missed, with an error in a change of 0.63 eV, where 0.5 was allowed and predicting no change gives 1.03", "least_change_taken_as_resolved": "0.65 eV"}}, "failed": {"barrier for electrons": "an error in a change of 1.63 eV, against a bar of 0.50 and 1.60 for predicting no change"}}, "known_limit": "Against 12 measured cases on GaN and SiC, ten of this method's conduction edges were within about 0.8 eV, as often high as low. MgO's was about 3 eV too low, and that of an oxide of Al and Ti 1.5 eV too high. So a change in the barrier for electrons between insulators was no better than predicting none.", "caveats": ["By our own rule, a cell is partly crystallised if its cations' strongest Bragg peak is over half a perfect crystal's. Glassy ones have 0.15 to 0.4 of it, and some lie between.", "The hybrid's gaps of these glasses can miss those of real films by about 2 eV either way. Silica's is 9.9 eV against a measured 8.9 (Afanas'ev and Stesmans, 2000), and MgO's barriers on GaN are 2.3 eV for holes and 0.1 for electrons, against a measured 1.2 and 2.8 (Supardan and colleagues, 2019)."], "quench_ps": 13.8, "partly_crystallised": false, "gap_ev": {"r2scan": 2.962, "hse06": 3.831, "dielectric_dependent_pbe0": 4.91, "dielectric_dependent_pbe0_with_vibrations": 4.599}, "cations": {"Al": {"anions_around": 4.277, "median_bond_angstrom": 1.846}, "Sn": {"anions_around": 4.8, "median_bond_angstrom": 2.096}}, "largest_force_left_ev_angstrom": 0.025, "structure_from_learned_potential": {"lattice_angstrom": [[11.264, 0.0, 0.0], [0.0, 11.264, 0.0], [0.0, 0.0, 11.264]], "sites_fractional": [["Sn", 0.9532, 0.4667, 0.2913], ["O", 0.5385, 0.6217, 0.0629], ["N", 0.3051, 0.6223, 0.1342], ["O", 0.6137, 0.4706, 0.7957], ["N", 0.9427, 0.8213, 0.8584], ["O", 0.5136, 0.9581, 0.5643], ["O", 0.2777, 0.0023, 0.4816], ["Al", 0.0025, 0.7247, 0.1523], ["N", 0.2012, 0.2399, 0.0483], ["Sn", 0.1364, 0.1182, 0.9349], ["O", 0.4455, 0.7938, 0.4105], ["N", 0.0048, 0.013, 0.0204], ["N", 0.9399, 0.3233, 0.3912], ["N", 0.3043, 0.8085, 0.6588], ["Al", 0.5332, 0.8861, 0.3079], ["O", 0.8086, 0.3031, 0.6396], ["Al", 0.1193, 0.0055, 0.518], ["Al", 0.2433, 0.9707, 0.7469], ["Sn", 0.2206, 0.5568, 0.2889], ["Al", 0.3426, 0.1153, 0.3725], ["O", 0.6279, 0.7947, 0.2078], ["Al", 0.8473, 0.052, 0.9681], ["Al", 0.1469, 0.7802, 0.6259], ["Al", 0.5982, 0.7735, 0.8351], ["Al", 0.6592, 0.0317, 0.5122], ["Al", 0.7185, 0.0659, 0.2594], ["Al", 0.546, 0.0113, 0.7077], ["O", 0.0286, 0.3589, 0.7086], ["N", 0.027, 0.1387, 0.5254], ["Al", 0.8221, 0.9119, 0.7356], ["Al", 0.3202, 0.2444, 0.7124], ["Al", 0.0713, 0.2224, 0.3893], ["O", 0.4065, 0.0163, 0.7793], ["O", 0.1604, 0.3988, 0.2087], ["Al", 0.7993, 0.2882, 0.472], ["Al", 0.4213, 0.7125, 0.0267], ["Al", 0.3529, 0.6857, 0.7597], ["N", 0.1936, 0.5143, 0.463], ["O", 0.7354, 0.4195, 0.98], ["O", 0.645, 0.7401, 0.5509], ["Al", 0.5566, 0.2625, 0.5515], ["N", 0.6497, 0.3537, 0.4459], ["Al", 0.5966, 0.3639, 0.9166], ["N", 0.1817, 0.1327, 0.7523], ["Al", 0.7371, 0.1905, 0.742], ["O", 0.6506, 0.9663, 0.3709], ["Al", 0.0121, 0.0174, 0.1966], ["N", 0.4981, 0.847, 0.9679], ["O", 0.0903, 0.7331, 0.0241], ["N", 0.6255, 0.1366, 0.6366], ["Al", 0.6638, 0.4757, 0.3422], ["Al", 0.3904, 0.9687, 0.9336], ["O", 0.3345, 0.2804, 0.8583], ["Al", 0.8292, 0.778, 0.9722], ["Al", 0.4916, 0.1004, 0.1699], ["N", 0.3916, 0.2303, 0.2066], ["O", 0.8499, 0.7208, 0.1221], ["O", 0.9482, 0.4027, 0.124], ["O", 0.383, 0.4678, 0.3201], ["Al", 0.367, 0.2446, 0.0255], ["O", 0.086, 0.6522, 0.696], ["O", 0.8112, 0.1747, 0.0532], ["Al", 0.6272, 0.8745, 0.0687], ["Al", 0.9378, 0.6839, 0.7609], ["O", 0.6548, 0.907, 0.7646], ["O", 0.6477, 0.2319, 0.8598], ["O", 0.0348, 0.8576, 0.2267], ["O", 0.4263, 0.0951, 0.0186], ["Al", 0.5347, 0.6726, 0.4724], ["Al", 0.493, 0.5051, 0.6953], ["Sn", 0.3281, 0.4045, 0.4985], ["O", 0.5879, 0.4084, 0.2236], ["O", 0.7929, 0.5373, 0.2762], ["O", 0.6124, 0.6214, 0.3483], ["O", 0.0084, 0.9288, 0.4401], ["Al", 0.3166, 0.4326, 0.8898], ["O", 0.8721, 0.0328, 0.2759], ["O", 0.4657, 0.1987, 0.4346], ["Al", 0.2239, 0.2422, 0.2181], ["O", 0.6127, 0.0027, 0.1474], ["Al", 0.7824, 0.79, 0.5238], ["O", 0.6189, 0.1819, 0.2429], ["O", 0.0922, 0.7308, 0.488], ["Al", 0.8962, 0.433, 0.6607], ["O", 0.2395, 0.2527, 0.391], ["O", 0.506, 0.6788, 0.7562], ["O", 0.8638, 0.7709, 0.6549], ["Al", 0.0726, 0.875, 0.9462], ["N", 0.4463, 0.3926, 0.9982], ["Al", 0.5267, 0.2855, 0.307], ["O", 0.7649, 0.9186, 0.0036], ["N", 0.0439, 0.6252, 0.2729], ["Al", 0.7417, 0.539, 0.8717], ["N", 0.1587, 0.4792, 0.9423], ["Al", 0.0264, 0.4342, 0.8472], ["O", 0.9286, 0.5283, 0.5445], ["O", 0.3453, 0.5236, 0.7643], ["N", 0.7216, 0.6941, 0.8949], ["O", 0.7704, 0.1371, 0.4425], ["N", 0.223, 0.9436, 0.9122], ["O", 0.221, 0.3013, 0.6081], ["O", 0.8322, 0.0663, 0.8025], ["O", 0.3088, 0.6964, 0.9124], ["Al", 0.0728, 0.5813, 0.5432], ["Al", 0.8977, 0.0412, 0.4477], ["Al", 0.0899, 0.2264, 0.6493], ["Al", 0.383, 0.8822, 0.5289], ["O", 0.1113, 0.928, 0.6563], ["Al", 0.0952, 0.3686, 0.0595], ["O", 0.7961, 0.9522, 0.5614], ["N", 0.8937, 0.5265, 0.8006], ["Al", 0.8498, 0.3206, 0.0292], ["O", 0.4228, 0.0009, 0.281], ["O", 0.9851, 0.3108, 0.937], ["Sn", 0.4551, 0.4953, 0.1489], ["Al", 0.7426, 0.6928, 0.262], ["Al", 0.003, 0.7871, 0.3702], ["O", 0.4602, 0.5612, 0.5505], ["N", 0.4438, 0.3416, 0.6358], ["Al", 0.2013, 0.6251, 0.0031], ["N", 0.1132, 0.1245, 0.2635], ["O", 0.8419, 0.7596, 0.3792]]}, "structure_after_r2scan": {"lattice_angstrom": [[11.011, -0.097, 0.032], [-0.097, 11.411, 0.226], [0.032, 0.226, 11.346]], "sites_fractional": [["Sn", 0.9514, 0.4658, 0.2877], ["O", 0.5433, 0.6229, 0.0613], ["N", 0.3062, 0.6178, 0.1301], ["O", 0.6107, 0.4684, 0.7924], ["N", 0.9454, 0.8239, 0.8575], ["O", 0.5164, 0.9563, 0.5633], ["O", 0.2792, 0.0037, 0.4825], ["Al", 0.0047, 0.728, 0.159], ["N", 0.1971, 0.2391, 0.0499], ["Sn", 0.1409, 0.1165, 0.9366], ["O", 0.4423, 0.7965, 0.4128], ["N", 0.0069, 0.0108, 0.0249], ["N", 0.9445, 0.3243, 0.392], ["N", 0.3047, 0.8094, 0.6612], ["Al", 0.5319, 0.8907, 0.3095], ["O", 0.8069, 0.3033, 0.6366], ["Al", 0.1201, 0.0083, 0.5196], ["Al", 0.243, 0.9705, 0.7491], ["Sn", 0.2233, 0.5546, 0.2867], ["Al", 0.3392, 0.1154, 0.3669], ["O", 0.625, 0.8002, 0.2129], ["Al", 0.8477, 0.0502, 0.9695], ["Al", 0.1446, 0.7827, 0.6274], ["Al", 0.6024, 0.7713, 0.8376], ["Al", 0.6583, 0.036, 0.5071], ["Al", 0.7235, 0.0694, 0.2484], ["Al", 0.5487, 0.0053, 0.7046], ["O", 0.0242, 0.3542, 0.7139], ["N", 0.0253, 0.1376, 0.5281], ["Al", 0.8287, 0.9124, 0.7375], ["Al", 0.3143, 0.2468, 0.7138], ["Al", 0.075, 0.2241, 0.3928], ["O", 0.4089, 0.0145, 0.779], ["O", 0.1613, 0.3976, 0.204], ["Al", 0.8004, 0.2887, 0.4715], ["Al", 0.4214, 0.7101, 0.0257], ["Al", 0.3539, 0.6845, 0.7597], ["N", 0.1959, 0.5184, 0.4621], ["O", 0.7298, 0.4139, 0.9796], ["O", 0.6447, 0.7397, 0.5476], ["Al", 0.5536, 0.2582, 0.5507], ["N", 0.6475, 0.3506, 0.4418], ["Al", 0.5932, 0.3582, 0.9114], ["N", 0.1802, 0.1313, 0.7546], ["Al", 0.7371, 0.1886, 0.7402], ["O", 0.6523, 0.9723, 0.3672], ["Al", 0.0199, 0.0177, 0.2009], ["N", 0.4997, 0.8472, 0.9698], ["O", 0.0898, 0.733, 0.0281], ["N", 0.6263, 0.1341, 0.6351], ["Al", 0.6587, 0.4791, 0.3433], ["Al", 0.3939, 0.9703, 0.9347], ["O", 0.3307, 0.2835, 0.8574], ["Al", 0.83, 0.7763, 0.9737], ["Al", 0.4924, 0.1031, 0.1682], ["N", 0.3934, 0.2299, 0.2056], ["O", 0.8489, 0.7261, 0.1268], ["O", 0.9402, 0.3954, 0.1266], ["O", 0.3853, 0.4641, 0.3177], ["Al", 0.3654, 0.2443, 0.027], ["O", 0.0832, 0.6526, 0.695], ["O", 0.8079, 0.1655, 0.0583], ["Al", 0.6249, 0.8786, 0.0729], ["Al", 0.9323, 0.6845, 0.7648], ["O", 0.6593, 0.9048, 0.7648], ["O", 0.6488, 0.231, 0.857], ["O", 0.0417, 0.8584, 0.2302], ["O", 0.4231, 0.0965, 0.0188], ["Al", 0.5324, 0.6744, 0.4716], ["Al", 0.4894, 0.4985, 0.6911], ["Sn", 0.3255, 0.4016, 0.4942], ["O", 0.5924, 0.4102, 0.2229], ["O", 0.7927, 0.5436, 0.2812], ["O", 0.6069, 0.6223, 0.3484], ["O", 0.0093, 0.9326, 0.4412], ["Al", 0.3123, 0.4325, 0.8899], ["O", 0.8769, 0.0355, 0.2765], ["O", 0.4684, 0.1915, 0.4329], ["Al", 0.2247, 0.2462, 0.2177], ["O", 0.6139, 0.0073, 0.1427], ["Al", 0.7836, 0.7964, 0.5254], ["O", 0.6232, 0.1841, 0.2366], ["O", 0.0971, 0.7351, 0.4872], ["Al", 0.8942, 0.4332, 0.6604], ["O", 0.2425, 0.2589, 0.3906], ["O", 0.509, 0.6818, 0.7587], ["O", 0.8675, 0.776, 0.6548], ["Al", 0.0733, 0.8754, 0.9492], ["N", 0.4445, 0.3917, 0.9963], ["Al", 0.5346, 0.2826, 0.3072], ["O", 0.7643, 0.9145, 0.001], ["N", 0.0466, 0.6211, 0.2719], ["Al", 0.7395, 0.5359, 0.8706], ["N", 0.1541, 0.4791, 0.9428], ["Al", 0.0225, 0.4314, 0.847], ["O", 0.9284, 0.5277, 0.5423], ["O", 0.3437, 0.5228, 0.763], ["N", 0.7309, 0.6897, 0.8896], ["O", 0.7725, 0.1413, 0.4409], ["N", 0.225, 0.9443, 0.9149], ["O", 0.2143, 0.3016, 0.607], ["O", 0.8358, 0.0673, 0.8036], ["O", 0.3082, 0.6929, 0.9105], ["Al", 0.0744, 0.5853, 0.5419], ["Al", 0.8976, 0.044, 0.4469], ["Al", 0.0823, 0.2238, 0.6523], ["Al", 0.3825, 0.8824, 0.5298], ["O", 0.1109, 0.9285, 0.6577], ["Al", 0.0898, 0.3655, 0.0598], ["O", 0.7962, 0.9549, 0.5592], ["N", 0.8915, 0.5236, 0.7973], ["Al", 0.8424, 0.3136, 0.0319], ["O", 0.4207, 0.0026, 0.2797], ["O", 0.9791, 0.3096, 0.9411], ["Sn", 0.4575, 0.491, 0.1433], ["Al", 0.7415, 0.6969, 0.2663], ["Al", 0.0046, 0.7955, 0.3747], ["O", 0.4597, 0.5602, 0.5498], ["N", 0.4417, 0.3388, 0.6328], ["Al", 0.1968, 0.6227, 0.0026], ["N", 0.1226, 0.1222, 0.2739], ["O", 0.8422, 0.7635, 0.3816]]}, "run_times": ["r²SCAN and HSE06 on the channel's crystal in our DFT code (4 atoms): 11 s on 16 vCPUs (Intel Xeon).", "melt, quench and vibrations of the glass with PET-MAD, 6 runs (122 atoms): 2,709 to 3,276 s each on 4 vCPUs (AMD EPYC).", "r²SCAN relaxation of the glass in our DFT code, with no result: 1,036 s on 16 vCPUs (AMD EPYC).", "r²SCAN relaxation of the glass in our DFT code, 5 runs (122 atoms): 133 to 293 s each on 16 vCPUs (AMD EPYC, Intel Xeon).", "levels of the glass in our DFT code, once with HSE06 and twice with dielectric-dependent PBE0, 5 runs (122 atoms): 139 to 226 s each on 16 vCPUs (AMD EPYC).", "melt and quench of the insulator on the channel with PET-MAD, 10 runs (312 atoms): 953 to 3,172 s each on 16 vCPUs (AMD EPYC, Intel Xeon).", "r²SCAN relaxation of the stack in our DFT code, 10 runs (402 atoms): 308 to 864 s each on 16 vCPUs (AMD EPYC, Intel Xeon)."]}